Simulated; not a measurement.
{"formula": "BeSe", "space_group": "P6_3mc", "property": "point defect", "of": {"defect": "As on Se's site"}, "method": {"name": "r²SCAN supercell at one k-point, searched from several starting structures in PBEsol, corrected for its size, and set against HSE06's band edges", "program": "VASP 6.6.1, with our DFT code for the band edges and the permittivity, and pydefect 0.10.1 for the correction", "known_error": "Twenty-four acceptors' levels were 0.26 eV from measured ones on average, and mostly too deep, and localised holes were up to 0.8 eV too deep; formation energies were 0.5 eV off for Schottky and Frenkel pairs, nearly all in halides, and a like calculation of neutral oxygen vacancies was 0.8 eV off."}, "notes": ["Charges from +1 to −1 were calculated, in a supercell of 56 atoms whose images lie 9.6 Å apart. There, at one mean-value k-point, away from Γ, VASP relaxed nine defect structures with PBEsol, and then, with r²SCAN, the best at each charge that the defect held. A relaxation stops, often at its first step in the second functional, once it is predicted to gain under 4 meV more in the first or 8 meV in the second, and that gain is counted. One that runs out of steps may have up to 50 meV left. The size correction (after Kumagai and Oba) uses a static permittivity of 7.3 to 7.7 by axis.", "The remaining notes are on the crystal's structure and ground state.", "The gap in r²SCAN is typically 20 to 30% too narrow, by our tests."], "caution": "Some of these results are doubtful; see the notes after them.", "values": {"host_band_gap_eV": 4.12, "stable_charges": [0, -1], "further_charges_may_be_stable": true, "transition_levels": [{"charges": "0/-1", "above_valence_band_eV": 1.04, "below_conduction_band_eV": 3.09, "kind": "hole localised at the defect"}], "formation_energy_with_fermi_level_at_valence_band_top_eV": {"0": 1.1, "-1": 2.13}, "formation_energy_with_fermi_level_in_mid_gap_eV": 0.07, "growth_for_these_energies": {"favours_the_defect": "most", "chemical_potentials_from_elements_at_0_K_eV": {"As": -0.31, "Se": -1.76}, "in_equilibrium_with": ["solid Be₃As₂ from our own calculations", "solid BeAs₂ (structure by analogy)"]}, "unpaired_electrons": {"0": 1, "-1": 0}}, "structure": {"cell": {"a": 3.64, "c": 6.004}, "sites": [["Be", "2b", "1/3", "2/3", 0], ["Se", "2b", "1/3", "2/3", 0.3738]], "relaxed_in": "r²SCAN", "starting_structure": "a calculated one from the Alexandria database"}, "ground_state": {"method": "r²SCAN", "program": "our DFT code", "energy_above_hull_meV_per_atom": 7, "magnetic_order": "none"}, "notes_on_the_results": {"notes": ["Aligned by the mean electrostatic potential, HSE06's valence-band top lies 0.32 eV below r²SCAN's, and its conduction-band bottom 0.09 eV above r²SCAN's, whose gap is 3.71 eV with the supercell's settings. Unless it is said below, a deep level stays put while those edges move, so its depth changes by that edge's shift.", "At the level (0/−1) the hole is localised on a single As (one with 4 Be neighbours). Its energy is taken from the orbital that it empties, in the distorted cell with that orbital filled, since r²SCAN would spread it out, and moves with the valence-band top from r²SCAN to HSE06. In our tests holes that spread this far over their neighbours came out 0.2 to 0.3 eV too deep in a cell of the usual size. It isn't known whether the defect can turn positive, since no starting structure put a second hole into the first one's distortion.", "At a charge of −1, it has 4 Be at 2.18 Å, where Se had 4 Be at 2.24 Å. At a charge of 0 the defect has the localised hole. 39% of its orbital is on one As, with 11% on one Be and 13% in all on two Se nearby. The As's 4 bonds to Be, of 2.18 Å, lengthen by between 0.02 and 0.21 Å.", "The following capture's numbers are only for information, and aren't settled, since the carrier is loosely trapped, and in GaN such a one's emission came out 0.8 eV too low. At a charge of 0 the defect can capture an electron from the conduction-band bottom, which frees 3.09 eV. The atoms then move, by 1.4 amu^½ Å in mass-weighted distance, and give 0.40 eV to phonons, so the emission peaks at 2.68 eV. Of that relaxation, 0.09 eV is the correction for the cell's size, mostly for the ions' polarisation beyond it. The motion and its forces are only those within the cell. By the forces that set off that motion, the phonons' mean energy is 58 meV, and so the Huang–Rhys factor is 6.9. That makes the band 0.36 eV wide at half its height in the cold, and 0.40 eV at 300 K. The two states' parabolas cross 4.5 eV up, which is the classical barrier to capture without light. Any error in HSE06's gap passes into these energies.", "With the Fermi level less than 1.99 eV below the conduction-band bottom its energy is below zero, so it would form until it had pushed the Fermi level back.", "Only the nearest neighbours are listed, so longer bonds may be left out. HSE06 often makes so wide a gap too narrow, by a few tenths of an eV or, in the widest, by over 2 eV, so levels may lie further from one edge or both than is given, and one just inside the true gap may be missed. The edges' error also passes into the formation energies of charged states, and of those with a shallow or localised carrier.", "The remaining notes are on the crystal's structure and ground state.", "The crystal lies 7 meV per atom above another structure of this formula, one from the Materials Project in space group F-43m."]}, "run_times": {"this_property": ["Our DFT code, r²SCAN single point (4 atoms, 196 k-points): 4 s on 4 vCPUs (Intel Xeon).", "Our DFT code, HSE06 single point with band energies (4 atoms, 75 k-points, bands at 4 k-points): 7 s on 16 vCPUs (AMD EPYC).", "Our DFT code, r²SCAN single point with band energies (4 atoms, 320 k-points, bands at 4 k-points): 4 s on 4 vCPUs (Intel Xeon).", "Our DFT code, r²SCAN DFPT Γ-point phonons, permittivity and Born charges with their ground state (4 atoms, 196 k-points, further k-points of its own for the field's response): 19 s on 4 vCPUs (AMD EPYC).", "pydefect, finite-size charge corrections, 17 runs: 2 to 3 s each on 4 vCPUs (Intel Xeon), summing to 38 s.", "Its runs, timed or not, include those on the perfect crystal, and any on an element, but not those behind its hull of competing phases."]}}